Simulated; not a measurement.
{"formula": "Ni2Si3", "space_group": "P6_3/mmc", "property": "surface energy and work function", "of": {"face": "(0 0 0 1)", "termination": "half a plane of Si, with Ni at 1.18 Å beneath it as cut"}, "method": {"name": "r²SCAN on a slab", "program": "dft", "known_error": "In our r²SCAN tests, work functions were 0.2 eV too low on average and up to 0.7 (37 faces of 16 crystals), and five elements' mean surface energies within 21% of measurement; compounds' are untested."}, "notes": ["The slab has no spin, so any moment that Ni would take up at the face is left out.", "The surface stress is rough: in our test on one face of a metal, it went from 0.8 to 1.9 N/m with the mesh and the thickness.", "The cut leaves half of one plane on each side, and a face that ends in a whole plane can have very different values.", "The cut breaks 25.9 Ni–Si (2.42 Å) and 8.6 Ni–Ni (2.37 Å) bonds per nm², for the two new faces together.", "The slab is bare and stoichiometric. A learned potential (PET-OMat) chose its cut and starting positions, from which r²SCAN relaxed it. A reconstruction may have been missed, and no other thickness was tried."], "structure": {"cell": {"a": 3.656, "c": 11.077}, "sites": [["Ni", "4f", "1/3", "2/3", 0.1431], ["Si", "2b", 0, 0, 0.25], ["Si", "4f", "1/3", "2/3", 0.5643]], "relaxed_in": "r²SCAN", "starting_structure": "a calculated one from the Alexandria database", "slab": {"atoms": 20, "thickness_A": 11.1, "surface_cell": {"a": 3.66, "b": 6.33, "gamma": 90.0}}}, "values": {"surface_energy_J_per_m2": 1.94, "work_function_eV": 4.93, "tensile_surface_stress_averaged_over_directions_N_per_m": -1.0, "outer_atoms_move_out_from_slab_middle_A": {"Si": -0.4}}, "ground_state": {"method": "r²SCAN", "program": "dft", "energy_above_hull_meV_per_atom": 15, "magnetic_order": "none"}, "notes_on_the_results": {"notes": ["Another cut of this face gives 1.81 J/m²."]}, "run_times": {"this_property": ["The learned potential PET-OMat, first guess at the structure, which DFT may not use (10 atoms): 8 s on 4 vCPUs (Intel Xeon).", "The learned potential PET-OMat, screening and relaxations of candidate slabs, 3 runs (at most 112 atoms): from 20 s (1 face) to 5.6 min (14 faces) on 16 vCPUs (AMD EPYC), summing to 7.3 min.", "r²SCAN relaxation in a fixed cell (50 atoms, 30 k-points, cell with vacuum, 6 steps): 4 s on one H100 GPU.", "r²SCAN relaxation in a fixed cell (40 atoms, 40 k-points, cell with vacuum, 5 steps): 2.1 min on 4 vCPUs (Intel Xeon 6975P-C).", "r²SCAN single point (50 atoms, 60 k-points, cell with vacuum): 4 s on one H100 GPU.", "r²SCAN single point, 2 runs: 24 s (40 atoms, 75 k-points, cell with vacuum) and 46 s (10 atoms, 1,620 k-points) on 16 vCPUs (AMD EPYC).", "r²SCAN single point (10 atoms, 1,575 k-points): 89 s on 4 vCPUs (Intel Xeon Platinum 8259CL).", "r²SCAN relaxation in a fixed cell (10 atoms, 100 k-points, cell with vacuum, 4 steps): 11 s on 4 vCPUs (Intel Xeon).", "r²SCAN relaxation in a fixed cell (20 atoms, 60 k-points, cell with vacuum, 5 steps): 40 s on 16 vCPUs (Intel Xeon).", "r²SCAN single point, 2 runs (10 atoms): 14 s (225 k-points, cell with vacuum) and 20 s (1,350 k-points) on 4 vCPUs (Intel Xeon).", "r²SCAN single point, 2 runs (20 atoms): 16 s (135 k-points, cell with vacuum) and 52 s (810 k-points) on 16 vCPUs.", "Together these used 3.1 vCPU-hours and 9 s of an H100.", "These runs were for 4 cuts of its faces together."]}}